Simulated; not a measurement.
{"material": "P4/mmm CoPt(001) on Pnma NiSi(001)", "family": "joints between two conductors", "design": {"substrate": "NiSi", "film": "CoPt", "fit": 1}, "method": "One abrupt interface between two stoichiometric slabs in vacuum, at 0 K, with the film strained to the substrate. Indices are on the axes of each space group's standard setting. Each crystal was relaxed beforehand in r²SCAN+rVV10 in VASP. The learned potential PET-MAD ranked its faces and endings, and with D3 chose the arrangement, and but for magnetic metals and some other magnets set the film's thinning and inner displacements and each slab's far face, which DFT holds as they are. r²SCAN+rVV10 in our DFT code (PAW, 480 eV, dipole correction) relaxed up to 6 Å on each side of the interface, and the same atoms of each slab alone, for up to three pairs of endings. The values are those of the pair with the highest work of separation less the cost of its two cuts, which is the potential's less what the bare slabs gain in DFT.", "check_against_measurements": {"summary": "The works were compared with published values for 30 pairs. The 6 pairs of solid elements, whose values rest on estimated surface energies, were 0.27 J/m² off (root mean square), but the 24 of a metal on a carbide, nitride or boride, mostly measured as liquid drops and then raised by 28% (the median by which the solid metals' calculated surface energies exceed their liquids' measured surface tensions), were 1.3 J/m² too high on average, and their differences hardly beat predicting none (1.15 against 1.26 J/m²). The work functions of 41 faces, nearly all of elements, were 0.31 eV off, and 0.11 eV too low on average. Works between other compounds, and the distance, are unchecked. About a fifth of the library was added after this comparison: most of its magnets, ordered alloys and semimetals, every crystal of over 24 atoms, and those with Pr, Nd or a noble gas.", "properties": {"work of separation": {"bar": "missed, with an error in a change of 1.18 J/m², against a bar of 0.45 and 1.44 for predicting no change", "least_change_taken_as_resolved": "1.45 J/m²"}, "contact potential": {"bar": "missed, with an error in a change of 0.41 eV, against a bar of 0.30 and 0.82 for predicting no change", "least_change_taken_as_resolved": "0.45 eV"}}}, "warnings": ["Nothing tests how far the two crystals would react in time, or whether this interface could be grown. Other faces, endings or oxygen contents can give very different values."], "substrate": {"formula": "NiSi", "space_group": "Pnma", "lattice_lengths_A": [5.109, 3.329, 5.567], "face": "(001)", "cells_in_the_ending": 1, "outer_planes_before_relaxing": "Si, Ni at 0.6 Å, Ni at 1.3 Å, Si at 1.9 Å", "on_the_relaxed_bare_face": "each element's outermost atom lies at a depth of 0.0 Å for Si and 0.6 Å for Ni", "bare_work_function_eV": 4.62}, "film": {"formula": "CoPt", "space_group": "P4/mmm", "lattice_lengths_A": [2.672, 2.672, 3.711], "face": "(001)", "cells_in_the_ending": 1, "outer_planes_before_relaxing": "Co, Pt at 1.9 Å", "on_the_relaxed_bare_face": "each element's outermost atom lies at a depth of 0.0 Å for Co and 1.8 Å for Pt", "note": "The lattice lengths are the unstrained crystal's, and the bare levels the strained film's.", "bare_work_function_eV": 4.42}, "fit": "7 cells of CoPt(001) on 3 of NiSi(001), with [120] along [1-10], in 51.0 Å² and 116 atoms; the film is strained by +4.7% and −2.5% in the plane and −1.2% along its normal", "values": {"work_of_separation_J_per_m2": 4.19, "shortest_distance_across_A": 2.2, "contact_potential_eV": -0.19}, "standard_errors": {"work_of_separation_J_per_m2": 0.09, "contact_potential_eV": 0.41, "shortest_distance_across_A": 0.06}, "definitions": {"work_of_separation_J_per_m2": "The energy to part the interface into two relaxed slabs, with the film still strained.", "shortest_distance_across_A": "The shortest distance between an atom of the substrate and one of the film.", "contact_potential_eV": "The film's work function less the substrate's, on the bare faces that join.", "standard_errors": "Rough allowances for tied endings, a field in a slab, charge in r²SCAN's bands or a semimetal's gap on the k-mesh. They aren't statistical, and leave out the method's own error."}, "search": ["the learned potential PET-MAD, with D3's dispersion, relaxed 32 placings of 2 pairs of endings, and has a work of separation of 5.36 J/m² for this one", "NiSi ends, before relaxing and in one cell of its face, in Si, Ni at 0.6 Å, Ni at 1.3 Å, Si at 1.9 Å", "CoPt ends, before relaxing and in one cell of its face, in Co, Pt at 1.9 Å", "the potential has no spin, and was given Ni in place of Co", "in the search, ferromagnetic CoPt kept its bulk's structure throughout"], "other_endings": ["in the same DFT with CoPt ending in Pt, Co at 1.9 Å, which ranks 0.09 J/m² behind: contact potential +0.62 eV and work of separation 4.02 J/m², with a bare work function of 5.24 eV for CoPt and Pt–Si nearest across (its joined cell's furthest atom, of Si, moved 1.05 Å)", "another pair of endings ties with the first, in this ranking or in the potential's alone, so its values could have come first"], "bonding": "shortest distance across 2.20 Å (Co–Si, the film's atom first); contacts within 1.17 times their covalent radii and 0.7 Å of both atoms' shortest: Co–Si 23.5 per nm² at 2.20–2.58 Å, Co–Ni 25.5 per nm² at 2.34–2.92 Å", "structure": {"cell_A": [[3.329, 5.109, 0.0], [-6.657, 5.109, 0.0], [0.0, 0.0, 40.32]], "symbols": "Si Ni Ni Si Si Ni Ni Si Si Ni Ni Si Si Ni Ni Si Si Ni Ni Si Si Ni Ni Si Si Ni Ni Si Si Ni Ni Si Si Ni Ni Si Si Ni Ni Si Si Ni Ni Si Si Ni Ni Si Si Ni Ni Si Si Ni Ni Si Si Ni Ni Si Pt Co Pt Co Pt Co Pt Co Pt Co Pt Co Pt Co Pt Co Pt Co Pt Co Pt Co Pt Co Pt Co Pt Co Pt Co Pt Co Pt Co Pt Co Pt Co Pt Co Pt Co Pt Co Pt Co Pt Co Pt Co Pt Co Pt Co Pt Co", "substrate_atoms": 60, "positions_from_the_learned_potential_A": [[-0.83, 6.04, 6.8], [-2.5, 7.53, 7.22], [-5.82, 5.02, 7.88], [-4.16, 3.46, 8.35], [-2.5, 6.72, 9.37], [-0.83, 5.13, 9.93], [-0.83, 7.71, 10.59], [-2.5, 9.3, 11.18], [-0.83, 6.02, 12.1], [-2.5, 7.62, 12.69], [-5.82, 5.07, 13.37], [-4.16, 3.47, 13.96], [-2.52, 6.73, 14.85], [-0.83, 5.18, 15.44], [-0.92, 7.73, 16.13], [-2.56, 9.31, 16.81], [-1.03, 6.14, 17.67], [-2.82, 7.63, 18.34], [-5.86, 5.11, 18.95], [-0.96, 8.29, 19.44], [-4.16, 6.04, 6.8], [0.83, 2.42, 7.22], [0.83, 5.02, 7.88], [-4.16, 8.57, 8.35], [0.83, 1.61, 9.37], [-4.16, 5.13, 9.93], [-4.16, 7.71, 10.59], [0.83, 4.19, 11.18], [-4.16, 6.02, 12.1], [0.83, 2.51, 12.69], [0.83, 5.07, 13.37], [-4.16, 8.58, 13.96], [0.86, 1.63, 14.88], [-4.18, 5.12, 15.51], [-4.11, 7.66, 16.12], [0.81, 4.23, 16.8], [-4.05, 5.83, 17.78], [1.0, 2.35, 18.03], [0.66, 5.39, 18.85], [2.03, 3.75, 19.43], [-0.83, 0.94, 6.8], [-2.5, 2.42, 7.22], [-2.5, 5.02, 7.88], [-0.83, 3.46, 8.35], [0.83, 6.72, 9.37], [2.5, 5.13, 9.93], [-0.83, 2.6, 10.59], [-2.5, 4.19, 11.18], [-0.83, 0.91, 12.1], [-2.5, 2.51, 12.69], [-2.5, 5.07, 13.37], [-0.83, 3.47, 13.96], [0.82, 6.77, 14.9], [2.48, 5.15, 15.46], [-0.79, 2.61, 16.12], [-2.46, 4.17, 16.68], [-0.87, 0.9, 17.6], [-2.51, 2.52, 18.11], [-2.31, 4.85, 18.92], [-0.64, 2.43, 19.54], [-1.03, 8.2, 33.52], [-1.51, 6.38, 31.69], [-1.03, 8.2, 29.85], [-1.51, 6.38, 28.02], [-1.03, 8.2, 26.19], [-1.51, 6.38, 24.35], [-1.03, 8.2, 22.52], [-1.51, 6.38, 20.69], [-5.79, 5.28, 33.52], [-2.93, 8.57, 31.69], [-5.79, 5.28, 29.85], [-2.93, 8.57, 28.02], [-5.79, 5.28, 26.19], [-2.93, 8.57, 24.35], [-5.79, 5.28, 22.52], [-2.93, 8.57, 20.69], [-3.41, 6.74, 33.52], [-3.89, 4.92, 31.69], [-3.41, 6.74, 29.85], [-3.89, 4.92, 28.02], [-3.41, 6.74, 26.19], [-3.89, 4.92, 24.35], [-3.41, 6.74, 22.52], [-3.89, 4.92, 20.69], [-0.56, 2.36, 33.52], [2.3, 5.65, 31.69], [-0.56, 2.36, 29.85], [2.3, 5.65, 28.02], [-0.56, 2.36, 26.19], [2.3, 5.65, 24.35], [-0.56, 2.36, 22.52], [2.3, 5.65, 20.69], [1.82, 3.82, 33.52], [-5.31, 7.11, 31.69], [1.82, 3.82, 29.85], [-5.31, 7.11, 28.02], [1.82, 3.82, 26.19], [-5.31, 7.11, 24.35], [1.82, 3.82, 22.52], [-5.31, 7.11, 20.69], [-1.98, 4.55, 33.52], [-2.46, 2.73, 31.69], [-1.98, 4.55, 29.85], [-2.46, 2.73, 28.02], [-1.98, 4.55, 26.19], [-2.46, 2.73, 24.35], [-1.98, 4.55, 22.52], [-2.46, 2.73, 20.69], [0.39, 6.01, 33.52], [-0.08, 4.19, 31.69], [0.39, 6.01, 29.85], [-0.08, 4.19, 28.02], [0.39, 6.01, 26.19], [-0.08, 4.19, 24.35], [0.39, 6.01, 22.52], [-0.08, 4.19, 20.69]], "relaxed_positions_A": [[-0.83, 6.04, 6.8], [-2.5, 7.53, 7.22], [-5.82, 5.02, 7.88], [-4.16, 3.46, 8.35], [-2.5, 6.72, 9.37], [-0.83, 5.13, 9.93], [-0.83, 7.71, 10.59], [-2.5, 9.3, 11.18], [-0.83, 6.02, 12.1], [-2.5, 7.62, 12.69], [-5.82, 5.07, 13.37], [-4.16, 3.47, 13.96], [-2.52, 6.74, 14.87], [-0.84, 5.16, 15.44], [-0.9, 7.71, 16.14], [-2.56, 9.28, 16.8], [-1.02, 6.12, 17.72], [-2.83, 7.64, 18.36], [-5.88, 5.1, 18.94], [-0.94, 8.45, 19.32], [-4.16, 6.04, 6.8], [0.83, 2.42, 7.22], [0.83, 5.02, 7.88], [-4.16, 8.57, 8.35], [0.83, 1.61, 9.37], [-4.16, 5.13, 9.93], [-4.16, 7.71, 10.59], [0.83, 4.19, 11.18], [-4.16, 6.02, 12.1], [0.83, 2.51, 12.69], [0.83, 5.07, 13.37], [-4.16, 8.58, 13.96], [0.85, 1.63, 14.87], [-4.18, 5.11, 15.5], [-4.16, 7.66, 16.14], [0.82, 4.21, 16.75], [-4.11, 5.87, 17.75], [0.99, 2.45, 18.16], [0.7, 5.24, 18.8], [2.16, 3.74, 19.57], [-0.83, 0.94, 6.8], [-2.5, 2.42, 7.22], [-2.5, 5.02, 7.88], [-0.83, 3.46, 8.35], [0.83, 6.72, 9.37], [2.5, 5.13, 9.93], [-0.83, 2.6, 10.59], [-2.5, 4.19, 11.18], [-0.83, 0.91, 12.1], [-2.5, 2.51, 12.69], [-2.5, 5.07, 13.37], [-0.83, 3.47, 13.96], [0.82, 6.76, 14.9], [2.49, 5.15, 15.44], [-0.78, 2.6, 16.13], [-2.46, 4.16, 16.71], [-0.86, 0.89, 17.6], [-2.53, 2.47, 18.13], [-2.39, 4.84, 18.93], [-0.74, 2.42, 19.57], [-1.02, 8.22, 33.55], [-1.49, 6.39, 31.72], [-1.02, 8.22, 29.89], [-1.49, 6.39, 28.06], [-1.02, 8.22, 26.22], [-1.5, 6.37, 24.4], [-1.0, 8.22, 22.63], [-1.46, 6.39, 20.62], [-5.77, 5.3, 33.55], [-2.92, 8.58, 31.72], [-5.77, 5.3, 29.89], [-2.92, 8.58, 28.06], [-5.77, 5.3, 26.22], [-2.91, 8.57, 24.41], [-5.78, 5.3, 22.62], [-2.71, 8.57, 20.82], [-3.4, 6.76, 33.55], [-3.87, 4.93, 31.72], [-3.4, 6.76, 29.89], [-3.87, 4.93, 28.06], [-3.4, 6.76, 26.22], [-3.88, 4.94, 24.4], [-3.38, 6.78, 22.57], [-3.93, 5.05, 20.81], [-0.54, 2.38, 33.55], [2.31, 5.66, 31.72], [-0.54, 2.38, 29.89], [2.31, 5.66, 28.06], [-0.54, 2.38, 26.22], [2.31, 5.66, 24.39], [-0.55, 2.39, 22.54], [2.31, 5.64, 20.81], [1.83, 3.84, 33.55], [-5.3, 7.12, 31.72], [1.83, 3.84, 29.89], [-5.3, 7.12, 28.06], [1.83, 3.84, 26.22], [-5.32, 7.14, 24.39], [1.82, 3.8, 22.54], [-5.38, 7.01, 20.68], [-1.97, 4.57, 33.55], [-2.44, 2.74, 31.72], [-1.97, 4.57, 29.89], [-2.44, 2.74, 28.06], [-1.97, 4.57, 26.22], [-2.41, 2.77, 24.38], [-1.97, 4.59, 22.52], [-2.57, 2.78, 20.74], [0.41, 6.03, 33.55], [-0.07, 4.2, 31.72], [0.41, 6.03, 29.89], [-0.07, 4.2, 28.06], [0.41, 6.03, 26.22], [-0.08, 4.19, 24.39], [0.4, 6.03, 22.57], [-0.06, 4.24, 20.78]], "largest_force_eV_per_A": 0.061}, "run_times": ["structure search with the learned potential PET-MAD and D3 (116 atoms): 207 s on 16 vCPUs (Intel Xeon).", "r²SCAN+rVV10 relaxation of a slab in our DFT code, 5 runs (56 to 116 atoms): 79 to 4,247 s each on 16 vCPUs (AMD EPYC, Intel Xeon).", "r²SCAN+rVV10 single point of a slab in our DFT code, 2 runs (116 atoms): 953 to 1,502 s each on 60 vCPUs (AMD EPYC).", "r²SCAN+rVV10 single point of a slab in our DFT code, 3 runs (56 to 60 atoms): 44 to 116 s each on 16 vCPUs (AMD EPYC)."]}